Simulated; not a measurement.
{"formula": "K2CeAcTe4", "space_group": "P2/m", "property": "relaxed structure and formation energy", "method": {"name": "r²SCAN+rVV10", "program": "dft", "known_error": "On compounds with a large volume per atom in our tests, it missed measured formation enthalpies by 0.06 eV per atom and volumes by 1.7% on average."}, "notes": ["A learned potential took the relaxation's first steps, and DFT finished it. No distortion of lower symmetry was looked for, except any that an order of spins or orbitals brings, so the crystal may be unstable against one.", "The values with spin–orbit coupling rest on a further run, with no atom moved and the spins started along c. All the others leave it out.", "The hull is built from a list of measured and predicted phases of these elements, in the same method. Most of those were relaxed by a learned potential and then loosely by DFT, which in a few left the potential's cell as it was.", "A label such as K1 counts that element's sites, in the structure's order.", "The formation energy is relative to bcc K, fcc Ce, fcc Ac and trigonal Te.", "Our list of phases has no other structure of this formula, so none was compared.", "r²SCAN leaves the 4f electron of trivalent Ce at the Fermi level, which can make an insulator a metal. A partly filled 4f shell has several states in r²SCAN, and a calculation can end in one that is up to 0.1 eV per atom above the lowest.", "Actinium has no stable isotope, so this crystal is radioactive.", "Its gap is called direct or indirect in the zone of the magnetic cell, which is twice as large as the crystal's primitive cell and folds its bands.", "r²SCAN+rVV10 can choose the wrong magnetic order, or give one to a crystal that really has none.", "The moment on Ce is the spin alone, without the orbital moment, which opposes the spin and is usually larger."], "caution": "Some of these results are doubtful; see the notes after them.", "values": {"formation_energy_eV_per_atom": -1.709, "energy_above_hull_meV_per_atom": 4, "cohesive_energy_eV_per_atom": 4.21, "band_gap_eV": 1.07, "gap_is_direct": true, "least_direct_gap_eV": 1.07, "density_g_per_cm3": 5.05, "volume_Å3_per_atom": 39.25, "magnetic_order": "antiferromagnetic", "kind_of_order_is_decided_in_this_method": true, "net_moment_μB_per_formula_unit": 0.0, "formation_energy_with_spin_orbit_eV_per_atom": -1.701, "band_gap_with_spin_orbit_eV": 1.0, "dimensions_of_bonding": 3, "is_polar": false, "nearest_neighbours_Å": {"Ce–Te": 3.23, "Ac–Te": 3.32, "K–Te": 3.49}, "neighbours": {"K1": "6 Te (4 at 3.49 and 2 at 3.50 Å) [KTe₆ octahedron, angles 83 to 97°]", "K2": "6 Te at 3.58 Å [KTe₆ octahedron, angles 83 to 97°]", "Ce": "6 Te at 3.23 Å [CeTe₆ octahedron, angles 86 to 94°]", "Ac": "6 Te at 3.32 Å [AcTe₆ octahedron, angles 86 to 94°]", "Te1": "2 Ce at 3.23 Å, 1 Ac at 3.32 Å and 3 K (1 at 3.50 and 2 at 3.58 Å)", "Te2": "1 Ce at 3.23 Å, 2 Ac at 3.32 Å and 3 K (2 at 3.49 and 1 at 3.58 Å)"}, "lowest_mixture_of_other_formulas": [{"formula": "KAcTe2", "space_group": "R-3m", "share_of_atoms": 0.5, "formation_energy_eV_per_atom": -1.76, "structure_is_by_analogy": true}, {"formula": "KCeTe2", "space_group": "R-3m", "share_of_atoms": 0.5, "formation_energy_eV_per_atom": -1.666, "structure_is_by_analogy": true}], "energy_above_that_mixture_meV_per_atom": 4}, "structure": {"cell": {"a": 8.201, "b": 4.734, "c": 8.538, "beta": 108.67}, "sites": [["K", "1a", 0, 0, 0], ["K", "1e", 0.5, 0.5, 0], ["Ce", "1f", 0, 0.5, 0.5], ["Ac", "1g", 0.5, 0, 0.5], ["Te", "2m", 0.2317, 0, 0.7203], ["Te", "2n", 0.2494, 0.5, 0.2743]], "relaxed_in": "r²SCAN+rVV10", "before_relaxation": {"source": "a calculated one from the Alexandria database", "space_group": "P2/m", "cell": {"a": 8.255, "b": 4.763, "c": 8.683, "beta": 108.43}, "sites": [["K", "1a", 0, 0, 0], ["K", "1e", 0.5, 0.5, 0], ["Ce", "1f", 0, 0.5, 0.5], ["Ac", "1g", 0.5, 0, 0.5], ["Te", "2m", 0.2297, 0, 0.7154], ["Te", "2n", 0.2509, 0.5, 0.2789]]}}, "notes_on_the_results": {"notes": ["The lowest orders that were compared lie within 1 meV per magnetic atom of each other, so in this method the crystal would order only below about 10 K, if at all, unless other pairs of spins couple more strongly.", "Through its 6 Te, Ce shares edges with 2 Ce and 4 Ac. Through its 6 Te, Ac shares edges with 4 Ce and 2 Ac. That count leaves out K.", "Beside the open 4f shell of trivalent Ce, the gap in r²SCAN+rVV10 usually opens at the 4f levels, and one of this size was typically a third of HSE06's in our tests."]}, "run_times": {"relaxation_and_ground_state": ["The learned potential PET-MAD, first guess at the structure, which DFT may not use (8 atoms): 15 s on 4 vCPUs (AMD EPYC).", "r²SCAN+rVV10 single point, 14 runs: from 41 s (8 atoms, 24 k-points, spin-polarised, light settings) to 2.8 min (16 atoms, 15 k-points, spin-polarised, light settings) on 4 vCPUs (Intel Xeon), summing to 17 min.", "r²SCAN+rVV10 single point (16 atoms, 16 k-points, spin-polarised, light settings): 14 s on 16 vCPUs (AMD EPYC).", "r²SCAN+rVV10 relaxation, 4 runs (spin-polarised): from 94 s (8 atoms, 120 k-points, 2 steps) to 3.1 min (16 atoms, 60 k-points, 2 steps) on 16 vCPUs (Intel Xeon), summing to 9.3 min.", "r²SCAN+rVV10 single point with band energies, 3 runs (16 atoms, spin-polarised): from 25 s (12 k-points, bands at 12 k-points) to 1.8 min (60 k-points, bands at 69 k-points) on 16 vCPUs, summing to 3.0 min.", "r²SCAN+rVV10+SOC single point with band energies (16 atoms, 12 k-points, bands at 12 k-points): 8.2 min on 16 vCPUs (Intel Xeon).", "Together these used 6.7 vCPU-hours."]}}